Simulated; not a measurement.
{"formula": "NaBa4Ru3O12", "space_group": "P6_3mc", "property": "Mössbauer parameters", "of": {"nucleus": "99Ru"}, "method": {"name": "r²SCAN", "program": "dft", "known_error": "In our tests its isomer shifts missed 11 measured ones by 0.06 mm/s on average, of a range of 1.9."}, "notes": ["The parameters are for atoms at rest. Velocities are for the γ ray of 89.4 keV. The coupling is eQVzz, for the excited level's tabulated quadrupole moment Q of +231 mb (Stone, IAEA, INDC(NDS)-0833, 2021). A site's number counts its element's sites in the structure's order.", "The hyperfine field rests on the calculated magnetic order, leaves out its orbital and dipolar parts, which can be as large, and isn't given as a value. In our tests on two oxides, with parallel spins, it was 0.9 and 2.9 times the measured one.", "The isomer shift is against Ru metal, from the density at the nucleus by a straight line that is fitted to the measured shifts of 11 sites. Four of those are complex ions, which we calculated in salts of our own choice. We haven't compared this nucleus's calculated couplings with measured ones.", "The gradients are those of the magnetic state, whose order, uneven filling of the orbitals or slight distortion can give a site a gradient or an asymmetry that the structure's symmetry forbids.", "The gradient at Ru depends on how its open d shell is filled, which spin–orbit coupling, left out here, can change. In our tests on four salts of Fe with nearly degenerate d orbitals, the splittings were mostly 1.6 to 3 times too large.", "The remaining notes are on the crystal's structure and ground state.", "r²SCAN can choose the wrong magnetic order, or give one to a crystal that really has none."], "caution": "The crystal's structure or ground state is in some doubt; see the notes after the results.", "structure": {"cell": {"a": 5.802, "c": 19.269}, "sites": [["Na", "2b", "1/3", "2/3", -0.0012], ["Ba", "2a", 0, 0, 0.0562], ["Ba", "2b", "1/3", "2/3", 0.1851], ["Ba", "2b", "1/3", "2/3", 0.4371], ["Ba", "2b", "1/3", "2/3", 0.8118], ["Ru", "2a", 0, 0, 0.2372], ["Ru", "2a", 0, 0, 0.3766], ["Ru", "2b", "1/3", "2/3", 0.6211], ["O", "6c", 0.1501, 0.8499, 0.3031], ["O", "6c", 0.1568, 0.8432, 0.9279], ["O", "6c", 0.1646, 0.8354, 0.6834], ["O", "6c", 0.4868, 0.5132, 0.5675]], "relaxed_in": "r²SCAN", "starting_structure": "a measured one from the Crystallography Open Database"}, "values": {"sites": {"Ru1": {"isomer_shift_mm_per_s": -0.02, "quadrupole_coupling_mm_per_s": -0.01, "Vzz_1e21_V_per_m2": -0.189, "asymmetry": 0, "Vzz_axis": "along c", "contact_hyperfine_field_T": null}, "Ru2": {"isomer_shift_mm_per_s": 0.1, "quadrupole_coupling_mm_per_s": -0.2, "Vzz_1e21_V_per_m2": -2.61, "asymmetry": 0, "Vzz_axis": "along c", "contact_hyperfine_field_T": null}, "Ru3": {"isomer_shift_mm_per_s": 0.08, "quadrupole_coupling_mm_per_s": -0.13, "Vzz_1e21_V_per_m2": -1.7, "asymmetry": 0, "Vzz_axis": "along c", "contact_hyperfine_field_T": null}}, "mean_isomer_shift_mm_per_s": 0.05}, "ground_state": {"method": "r²SCAN", "program": "dft", "energy_above_hull_meV_per_atom": 0, "magnetic_order": "antiferromagnetic"}, "notes_on_the_results": {"notes": ["At Ru1 the calculation gives a contact hyperfine field of size 43.1 T.", "At Ru2 the calculation gives a contact hyperfine field of size 48.2 T.", "At Ru3 the calculation gives a contact hyperfine field of size 43.9 T.", "By Löwdin's projections, Ru1's d orbitals hold 6.06 electrons, and dxy + dx²−y² − (dxz + dyz)/2 − dz² is 0.00, with z along the axis of Vzz; Ru2's d orbitals hold 6.05 electrons, and dxy + dx²−y² − (dxz + dyz)/2 − dz² is −0.01, with z along the axis of Vzz; Ru3's d orbitals hold 6.02 electrons, and dxy + dx²−y² − (dxz + dyz)/2 − dz² is −0.02, with z along the axis of Vzz. These counts move charge from anions to cations, so they compare only between sites with like neighbours, and to about 0.03 electron. A positive imbalance makes Vzz more positive, but uneven p orbitals, which aren't counted, often outweigh it.", "The remaining notes are on the crystal's structure and ground state.", "Without a U, the gap in r²SCAN of a compound with moments on an open d shell can be several times too narrow.", "The ground state leaves out spin–orbit coupling, which is strong on Ru, and can change or remove the moments, and with them the order and any gap."]}, "run_times": {"this_property": ["r²SCAN single point with electric field gradients (40 atoms, 98 k-points, spin-polarised): 91 s on 16 vCPUs (AMD EPYC).", "r²SCAN single point (40 atoms, 98 k-points, spin-polarised): 93 s on 16 vCPUs (AMD EPYC).", "Together these used 49 vCPU-minutes."]}}